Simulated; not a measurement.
{"formula": "C8H14CdCl2N6O2", "space_group": "P-1", "property": "effective masses", "method": {"name": "r²SCAN+rVV10 without spin–orbit coupling or phonons, as the bare bands' conductivity masses, averaged over each edge's carriers at 300 K", "program": "The DFT code and BoltzTraP2 26.3.1"}, "notes": ["A carrier's mass is the harmonic mean over directions.", "The distance to the next band is the least at one k-point, among the states within 0.1 eV of the edge.", "A density-of-states mass gives the effective density of states at 300 K, and can lie under the conductivity mass where a band isn't parabolic.", "Values are capped at 50 mₑ. A heavier mass is only rough, and the interpolation's noise can make it far too light.", "Coordinates of k are in the reciprocal axes of the conventional cell.", "The remaining notes are on the crystal's structure and ground state.", "In a crystal of molecules, the gap in r²SCAN+rVV10 was typically 35 to 45% narrower than by G₀W₀ in our tests."], "values": {"electron_mass_mₑ": 4.6, "electron_masses_by_direction_mₑ": {"at 9° from b": 2.2, "at 10° from the normal to the bc plane": 5.2, "normal to the ab plane": "over 50"}, "electron_density_of_states_mass_mₑ": 4.4, "effective_density_of_conduction_states_at_300_K_per_cm3": 2.3e+20, "conduction_bottom_at": "zone-boundary point k = (0.5, 0.5, 0)", "distance_to_the_next_conduction_band_eV": 0.15, "hole_mass_mₑ": 16, "hole_masses_by_direction_mₑ": {"at 7° from a": 6.9, "at 9° from the normal to the ac plane": 34, "at 9° from the normal to the ab plane": "over 50"}, "hole_density_of_states_mass_mₑ": 11, "effective_density_of_valence_states_at_300_K_per_cm3": 8.8e+20, "valence_top_at": "zone-boundary point k = (0.5, 0, 0.5)", "distance_to_the_next_valence_band_eV": 0.03}, "structure": {"cell": {"a": 7.147, "b": 8.407, "c": 12.171, "alpha": 71.71, "beta": 79.45, "gamma": 73.71}, "sites": [["Cd", "2i", 0.2387, 0.276, 0.2228], ["C", "2i", 0.0406, 0.8131, 0.1656], ["C", "2i", 0.0338, 0.2498, 0.0074], ["C", "2i", 0.2158, 0.3161, 0.52], ["C", "2i", 0.2914, 0.8964, 0.3792], ["C", "2i", 0.2937, 0.1863, 0.8773], ["C", "2i", 0.3553, 0.209, 0.9828], ["C", "2i", 0.4278, 0.0391, 0.6272], ["C", "2i", 0.4337, 0.7318, 0.4364], ["O", "2i", 0.1204, 0.911, 0.3676], ["O", "2i", 0.4767, 0.8097, 0.9971], ["N", "2i", 0.0847, 0.2041, 0.9085], ["N", "2i", 0.1473, 0.7127, 0.9425], ["N", "2i", 0.1915, 0.2518, 0.0548], ["N", "2i", 0.3011, 0.9416, 0.6491], ["N", "2i", 0.387, 0.0264, 0.3407], ["N", "2i", 0.3922, 0.2073, 0.5716], ["H", "2i", 0.0464, 0.7095, 0.2468], ["H", "2i", 0.018, 0.0632, 0.8148], ["H", "2i", 0.1211, 0.2381, 0.5148], ["H", "2i", 0.1359, 0.4044, 0.5715], ["H", "2i", 0.1707, 0.6694, 0.871], ["H", "2i", 0.1889, 0.8083, 0.1226], ["H", "2i", 0.1583, 0.99, 0.6335], ["H", "2i", 0.2659, 0.7153, 0.9762], ["H", "2i", 0.2574, 0.3908, 0.4322], ["H", "2i", 0.3231, 0.2899, 0.8001], ["H", "2i", 0.3462, 0.8136, 0.6893], ["H", "2i", 0.3786, 0.6772, 0.5266], ["H", "2i", 0.3677, 0.0599, 0.8646], ["H", "2i", 0.458, 0.6362, 0.3879], ["Cl", "2i", 0.0974, 0.61, 0.7001], ["Cl", "2i", 0.455, 0.4584, 0.2177]], "relaxed_in": "r²SCAN+rVV10", "starting_structure": "a measured one from the Crystallography Open Database"}, "ground_state": {"method": "r²SCAN+rVV10", "program": "dft", "energy_above_hull_meV_per_atom": 132, "magnetic_order": "none"}, "notes_on_the_results": {"notes": ["Electrons, whose edge lies at the zone-boundary point k = (0.5, 0.5, 0): 2.21 mₑ at 9° from b, 5.15 at 10° from the normal to the bc plane and 89 normal to the ab plane, with a harmonic mean of 4.56. Their density-of-states mass, with all bands and valleys, is 4.39 mₑ. At the edge's own wavevector, the next band lies 0.21 eV higher. Among the states within 0.1 eV of the edge, that vertical distance falls to about 0.15 eV.", "Holes, whose edge lies at the zone-boundary point k = (0.5, 0, 0.5): 6.86 mₑ at 7° from a, 34.4 at 9° from the normal to the ac plane and 100 at 9° from the normal to the ab plane, with a harmonic mean of 16.2. Their density-of-states mass, with all bands and valleys, is 10.7 mₑ. At the edge's own wavevector, the next band lies 0.16 eV lower. Among the states within 0.1 eV of the edge, that vertical distance falls to about 0.03 eV.", "The remaining notes are on the crystal's structure and ground state.", "Its volume ends 7% smaller than in the measured structure from which it began. The calculation leaves out thermal and zero-point expansion."], "on_the_method": {"known_error": "We have no test on crystals of molecules or on bands as narrow as its electrons' and holes', whose masses depend strongly on the functional, and whose real carriers often hop as small polarons."}}, "run_times": {"this_property": ["r²SCAN+rVV10 single point with band energies, 6 runs (66 atoms, 18 k-points): from 15 s (bands at 1 k-point) to 2.8 min (bands at 320 k-points) on 16 vCPUs, summing to 6.2 min.", "BoltzTraP2, band interpolation and Boltzmann transport (66 atoms, 11 bands, 490 irreducible k-points): 5 s on 4 vCPUs (AMD EPYC).", "Together these used 1.7 vCPU-hours."]}}